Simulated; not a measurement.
{"material": "La(111) on Hf-ended HfB₂(0001) (aluminium diboride structure)", "family": "metal films on borides", "design": {"metal": "La(111)", "substrate": "HfB2(0001):Hf"}, "interface": "La(111) on Hf-ended HfB₂(0001) (aluminium diboride structure)", "metal_structure": "fcc", "model": "A clean film on a clean face, at 0 K. It is strained to a common cell with at least six of its atoms to a layer, and never to a smaller one or a multiple of that, even where the two lattices match, so it usually meets the face at many different sites. The work of adhesion is the work to part them, or twice the metal's surface energy if that is less. The contact angle follows from it by the Young–Dupré equation.", "method": "r²SCAN+rVV10 with PAW, in the DFT code. The learned potential PET-MAD searched for the face's reconstruction and the film's placing, and DFT relaxed the lowest that it found, with the ceramic's lower half held and the film's outer layers rigid. There is no dipole correction. Each material's crystal, the ceramic's surface energy and the metal's were calculated once beforehand, and aren't among this design's timed runs. The crystals are from the DFT code, and a surface energy whose method isn't given above is from the DFT code.", "check_against_measurements": {"summary": "The work of adhesion was compared with published wetting, mostly read at second hand (Samsonov 1973, Passerone 2006 and 2007, and others). Nearly all is of liquid drops, whose works were divided by 0.78, the median ratio of the liquids' measured tensions to the calculated surface energies. On 18 pairs, changes were 1.21 J/m² off, against 1.36 for predicting none. All 18 were calculated to wet fully, though 13 were measured at over 90°, perhaps on oxidised faces. Each value is then twice the metal's surface energy, whatever the substrate. With one disputed pair, Cu on TiB₂, the method is no better than predicting no change. The height is unchecked. Those pairs are all on TiB₂, ZrB₂ and HfB₂, so the other borides are unchecked, as are films of Sb, Bi and compounds.", "properties": {"work of adhesion": {"bar": "missed, with an error in a change of 1.21 J/m² where at most 0.45 was allowed, and 55% of signs right where 80% were needed", "least_change_taken_as_resolved": "1.3 J/m²"}}}, "caution": "Some of these results are doubtful; see the notes after them.", "work_of_adhesion_J_per_m2": null, "work_to_part_J_per_m2": 2.85, "work_to_part_before_sides_relax_J_per_m2": 2.87, "work_to_part_by_PET_MAD_J_per_m2": 2.82, "given_back_as_sides_relax_J_per_m2": {"film": 0.02, "ceramic": 0.01}, "contact_angle_degrees": null, "metal_surface_energy_J_per_m2": 0.85, "ceramic_surface_energy_mean_of_both_faces_J_per_m2": 4.41, "first_layer_above_highest_ceramic_atom_angstrom": 3.02, "first_layer_to_nearest_ceramic_atom": {"La–Hf": {"least_angstrom": 3.16, "mean_angstrom": 3.28, "film_atoms": 7, "film_atoms_near_the_least": 7, "near_means_within_angstrom": 0.35}, "La–B": {"least_angstrom": 4.72, "mean_angstrom": 4.8, "film_atoms": 7, "film_atoms_near_the_least": 7, "near_means_within_angstrom": 0.35}}, "in_the_top_angstrom_of_a_cell_of_the_bare_face": "1 Hf", "area_angstrom2": 76.5, "film_principal_strains": [-0.0397, -0.0397], "angle_as_laid_between_film_shortest_in_plane_bond_and_face_shortest_repeat_degrees": 19.1, "k_mesh": [3, 3, 1], "structure_relaxed_by_PET_MAD": {"cell_angstrom": [[9.397, 0.0, 0.0], [4.699, 8.138, 0.0], [0.0, 0.0, 31.817]], "elements": ["Hf", "Hf", "Hf", "Hf", "Hf", "Hf", "Hf", "Hf", "Hf", "B", "B", "B", "B", "B", "B", "B", "B", "B", "B", "B", "B", "B", "B", "B", "B", "B", "B", "Hf", "Hf", "Hf", "Hf", "Hf", "Hf", "Hf", "Hf", "Hf", "B", "B", "B", "B", "B", "B", "B", "B", "B", "B", "B", "B", "B", "B", "B", "B", "B", "B", "Hf", "Hf", "Hf", "Hf", "Hf", "Hf", "Hf", "Hf", "Hf", "B", "B", "B", "B", "B", "B", "B", "B", "B", "B", "B", "B", "B", "B", "B", "B", "B", "B", "La", "La", "La", "La", "La", "La", "La", "La", "La", "La", "La", "La", "La", "La", "La", "La", "La", "La", "La", "La", "La", "La", "La", "La", "La", "La", "La", "La"], "positions_angstrom": [[4.678, 8.199, 14.061], [1.618, 2.708, 14.079], [3.134, 5.448, 14.099], [7.822, 8.081, 14.067], [4.71, 2.694, 14.092], [6.226, 5.429, 14.083], [10.953, 8.148, 14.081], [7.844, 2.75, 14.075], [9.414, 5.405, 14.086], [4.693, 6.34, 12.358], [1.57, 0.906, 12.352], [3.141, 3.619, 12.359], [7.827, 6.324, 12.351], [4.696, 0.902, 12.354], [6.262, 3.622, 12.356], [10.965, 6.333, 12.354], [7.828, 0.918, 12.352], [9.406, 3.62, 12.35], [6.257, 7.236, 12.354], [3.137, 1.802, 12.353], [4.693, 4.524, 12.358], [9.396, 7.229, 12.354], [6.265, 1.813, 12.353], [7.83, 4.528, 12.352], [12.527, 7.242, 12.357], [9.403, 1.82, 12.35], [10.972, 4.523, 12.357], [-0.002, 0.004, 10.624], [1.57, 2.716, 10.622], [3.132, 5.429, 10.622], [3.131, -0.0, 10.623], [4.698, 2.714, 10.621], [6.261, 5.428, 10.621], [6.264, 0.003, 10.621], [7.831, 2.718, 10.62], [9.398, 5.427, 10.619], [4.698, 6.33, 8.891], [1.566, 0.904, 8.891], [3.132, 3.617, 8.891], [7.831, 6.33, 8.891], [4.698, 0.904, 8.891], [6.265, 3.617, 8.891], [10.963, 6.33, 8.891], [7.831, 0.904, 8.891], [9.397, 3.617, 8.891], [6.265, 7.234, 8.891], [3.132, 1.808, 8.891], [4.698, 4.521, 8.891], [9.397, 7.234, 8.891], [6.265, 1.808, 8.891], [7.831, 4.521, 8.891], [12.529, 7.234, 8.891], [9.397, 1.808, 8.891], [10.963, 4.521, 8.891], [0.0, 0.0, 7.114], [1.566, 2.713, 7.114], [3.132, 5.425, 7.114], [3.132, 0.0, 7.114], [4.698, 2.713, 7.114], [6.265, 5.425, 7.114], [6.265, 0.0, 7.114], [7.831, 2.713, 7.114], [9.397, 5.425, 7.114], [4.699, 6.33, 5.5], [1.567, 0.905, 5.5], [3.133, 3.617, 5.5], [7.832, 6.33, 5.5], [4.699, 0.905, 5.5], [6.265, 3.617, 5.5], [10.964, 6.33, 5.5], [7.832, 0.905, 5.5], [9.398, 3.617, 5.5], [6.264, 7.233, 5.5], [3.132, 1.808, 5.5], [4.698, 4.521, 5.5], [9.396, 7.233, 5.5], [6.264, 1.808, 5.5], [7.83, 4.521, 5.5], [12.529, 7.233, 5.5], [9.396, 1.808, 5.5], [10.962, 4.521, 5.5], [13.446, 4.098, 17.13], [9.729, 2.967, 17.01], [16.318, 1.512, 17.046], [12.8, 1.069, 16.972], [14.527, 7.259, 17.01], [20.13, 6.566, 17.078], [17.107, 5.41, 17.007], [16.026, 4.09, 19.947], [12.437, 3.199, 20.025], [9.27, 1.555, 20.053], [14.945, 0.796, 20.11], [16.724, 7.561, 20.076], [13.165, 6.608, 19.97], [19.271, 5.14, 20.169], [17.879, 3.677, 23.297], [14.523, 2.515, 23.297], [11.167, 1.352, 23.297], [7.811, 0.189, 23.297], [18.55, 7.165, 23.297], [15.194, 6.002, 23.297], [11.838, 4.84, 23.297], [13.852, 4.452, 26.317], [10.496, 3.29, 26.317], [16.536, 2.127, 26.317], [13.18, 0.964, 26.317], [14.523, 7.94, 26.317], [20.564, 6.777, 26.317], [17.208, 5.615, 26.317]]}, "structure_relaxed_by_DFT": {"cell_angstrom": [[9.397, 0.0, 0.0], [4.699, 8.138, 0.0], [0.0, 0.0, 31.817]], "elements": ["Hf", "Hf", "Hf", "Hf", "Hf", "Hf", "Hf", "Hf", "Hf", "B", "B", "B", "B", "B", "B", "B", "B", "B", "B", "B", "B", "B", "B", "B", "B", "B", "B", "Hf", "Hf", "Hf", "Hf", "Hf", "Hf", "Hf", "Hf", "Hf", "B", "B", "B", "B", "B", "B", "B", "B", "B", "B", "B", "B", "B", "B", "B", "B", "B", "B", "Hf", "Hf", "Hf", "Hf", "Hf", "Hf", "Hf", "Hf", "Hf", "B", "B", "B", "B", "B", "B", "B", "B", "B", "B", "B", "B", "B", "B", "B", "B", "B", "B", "La", "La", "La", "La", "La", "La", "La", "La", "La", "La", "La", "La", "La", "La", "La", "La", "La", "La", "La", "La", "La", "La", "La", "La", "La", "La", "La", "La"], "positions_angstrom": [[4.687, 8.147, 14.034], [1.591, 2.702, 14.035], [3.125, 5.428, 14.061], [7.823, 8.113, 14.045], [4.707, 2.701, 14.072], [6.248, 5.42, 14.06], [10.963, 8.149, 14.064], [7.849, 2.733, 14.051], [9.404, 5.423, 14.074], [4.697, 6.328, 12.374], [1.567, 0.901, 12.367], [3.137, 3.616, 12.376], [7.831, 6.326, 12.375], [4.7, 0.902, 12.376], [6.266, 3.616, 12.379], [10.963, 6.329, 12.375], [7.831, 0.907, 12.373], [9.401, 3.618, 12.372], [6.263, 7.232, 12.371], [3.136, 1.804, 12.372], [4.699, 4.519, 12.375], [9.399, 7.231, 12.378], [6.267, 1.809, 12.376], [7.832, 4.522, 12.376], [12.527, 7.234, 12.376], [9.4, 1.809, 12.369], [10.965, 4.521, 12.376], [-0.0, -0.0, 10.639], [1.568, 2.712, 10.639], [3.133, 5.425, 10.639], [3.133, -0.002, 10.64], [4.7, 2.712, 10.639], [6.264, 5.425, 10.639], [6.265, 0.0, 10.639], [7.832, 2.713, 10.639], [9.398, 5.425, 10.639], [4.698, 6.33, 8.891], [1.566, 0.904, 8.891], [3.132, 3.617, 8.891], [7.831, 6.33, 8.891], [4.698, 0.904, 8.891], [6.265, 3.617, 8.891], [10.963, 6.33, 8.891], [7.831, 0.904, 8.891], [9.397, 3.617, 8.891], [6.265, 7.234, 8.891], [3.132, 1.808, 8.891], [4.698, 4.521, 8.891], [9.397, 7.234, 8.891], [6.265, 1.808, 8.891], [7.831, 4.521, 8.891], [12.529, 7.234, 8.891], [9.397, 1.808, 8.891], [10.963, 4.521, 8.891], [0.0, 0.0, 7.114], [1.566, 2.713, 7.114], [3.132, 5.425, 7.114], [3.132, 0.0, 7.114], [4.698, 2.713, 7.114], [6.265, 5.425, 7.114], [6.265, 0.0, 7.114], [7.831, 2.713, 7.114], [9.397, 5.425, 7.114], [4.699, 6.33, 5.5], [1.567, 0.905, 5.5], [3.133, 3.617, 5.5], [7.832, 6.33, 5.5], [4.699, 0.905, 5.5], [6.265, 3.617, 5.5], [10.964, 6.33, 5.5], [7.832, 0.905, 5.5], [9.398, 3.617, 5.5], [6.264, 7.233, 5.5], [3.132, 1.808, 5.5], [4.698, 4.521, 5.5], [9.396, 7.233, 5.5], [6.264, 1.808, 5.5], [7.83, 4.521, 5.5], [12.529, 7.233, 5.5], [9.396, 1.808, 5.5], [10.962, 4.521, 5.5], [13.704, 4.283, 17.069], [10.308, 3.188, 17.102], [16.318, 2.02, 17.081], [13.133, 0.859, 17.088], [14.343, 7.725, 17.153], [20.402, 6.61, 17.088], [17.03, 5.479, 17.078], [15.717, 3.872, 20.021], [12.379, 2.79, 20.02], [9.021, 1.554, 20.054], [15.014, 0.333, 20.198], [16.446, 7.345, 20.089], [13.008, 6.243, 20.175], [19.088, 5.063, 20.291], [17.732, 3.506, 23.198], [14.376, 2.343, 23.198], [11.02, 1.18, 23.198], [7.664, 0.018, 23.198], [18.403, 6.993, 23.198], [15.047, 5.831, 23.198], [11.691, 4.668, 23.198], [13.705, 4.281, 26.218], [10.349, 3.118, 26.218], [16.39, 1.956, 26.218], [13.034, 0.793, 26.218], [14.376, 7.768, 26.218], [20.417, 6.606, 26.218], [17.061, 5.443, 26.218]]}, "notes_on_the_results": {"warnings": ["To fit the cell, the film's area is changed by over 5%, and the work to part is that strained film's."], "why_null": "Values of work_of_adhesion_J_per_m2 and contact_angle_degrees that aren't known to be sound are left out."}, "run_times": ["search of a film's placings with PET-MAD (109 atoms): 65 s on 16 vCPUs (AMD EPYC).", "r²SCAN+rVV10 relaxation of a slab, 5 runs (28 to 109 atoms): 122 to 730 s each on 16 vCPUs (AMD EPYC, Intel Xeon).", "r²SCAN+rVV10 relaxation of a joined cell (109 atoms): 469 s on 16 vCPUs (Intel Xeon).", "r²SCAN+rVV10 relaxation of a bare slab, 2 runs (81 atoms): 86 to 92 s each on 16 vCPUs (AMD EPYC).", "r²SCAN+rVV10 relaxation of a bare film in the DFT code, 2 runs (28 atoms): 88 to 300 s each on 16 vCPUs (Intel Xeon)."]}